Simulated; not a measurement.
{"formula": "Cs2LiIr(CN)6", "space_group": "Fm-3m", "property": "phonon spectrum", "method": {"name": "harmonic phonons by finite displacements in r²SCAN", "program": "Our DFT code for the forces and phonopy 4.13 for the interpolation, with our own scripts for the force constants and sums", "known_error": "In our tests of r²SCAN, 11 of 136 crystals with a measured structure had an imaginary mode, and in 7 crystals whose lowest mode was at 20i to 73i cm⁻¹, VASP's lay within 9 cm⁻¹ of it."}, "notes": ["The force constants are from frozen waves at 6 distinct wavevectors, on a superlattice that is at least 21 Å across.", "The LO–TO splitting is from Born charges and ε∞ found by perturbation theory in our DFT code with r²SCAN.", "The zone's boundary is listed only where a wave doubles the cell.", "The dispersion's lines are in the reciprocal axes of the conventional cell, and run from Γ up to the wave that doubles the primitive cell. A point with * is interpolated, which is least sure for the lowest branches, and can make a real mode imaginary. At ζ = 0 the longitudinal modes have their shift for that direction.", "A negative frequency is an imaginary one.", "The values leave out spin–orbit coupling.", "The remaining notes are on the crystal's structure and ground state.", "The gap in r²SCAN is typically 20 to 30% too narrow, by our tests.", "With spin–orbit coupling a gap in r²SCAN is usually too narrow, so it needn't be nearer the real one than the gap without."], "caution": "Some of these results are doubtful; see the notes after them.", "values": {"has_imaginary_modes": true, "most_imaginary_frequency_cm-1": -49, "most_imaginary_at": "Γ", "highest_frequency_cm-1": 2243, "optical_frequencies_at_gamma_cm-1": [-49, -49, -49, 25, 25, 25, 28, 28, 28, 131, 131, 131, 152, 152, 152, 190, 190, 190, 324, 324, 324, 333, 333, 333, 419, 419, 419, 471, 471, 471, 472, 472, 495, 495, 495, 502, 537, 537, 537, 2191, 2191, 2191, 2205, 2205, 2243], "frequencies_at_zone_boundary_cm-1": {"X": [-48, 19, 19, 19, 25, 25, 44, 44, 48, 59, 76, 76, 130, 130, 132, 136, 143, 143, 145, 145, 195, 324, 324, 331, 333, 350, 350, 419, 419, 419, 466, 466, 471, 472, 481, 492, 496, 497, 497, 538, 538, 541, 2191, 2191, 2193, 2205, 2211, 2243], "L": [22, 22, 25, 25, 33, 34, 42, 42, 64, 81, 86, 86, 90, 90, 90, 137, 137, 141, 187, 187, 196, 306, 306, 339, 355, 357, 357, 408, 408, 423, 469, 469, 472, 481, 481, 493, 496, 496, 498, 537, 537, 541, 2190, 2190, 2196, 2207, 2207, 2243]}, "dispersion_cm-1": {"(ζ, 0, 0)": {"ζ = 0": [-49, -49, -49, 0, 0, 0, 25, 25, 28, 28, 28, 54, 131, 131, 131, 152, 152, 154, 190, 190, 190, 324, 324, 333, 333, 333, 350, 419, 419, 427, 471, 471, 471, 472, 472, 495, 495, 495, 502, 537, 537, 541, 2191, 2191, 2197, 2205, 2205, 2242], "ζ = 1/4*": [-49, -36, -36, 6, 6, 24, 24, 26, 27, 31, 31, 60, 128, 128, 131, 149, 149, 149, 189, 189, 191, 318, 318, 333, 341, 341, 350, 419, 419, 420, 470, 470, 471, 472, 477, 495, 495, 495, 501, 537, 537, 541, 2191, 2191, 2196, 2205, 2206, 2243], "ζ = 1/2": [-49, 12, 12, 23, 23, 24, 35, 35, 40, 44, 44, 71, 120, 120, 132, 140, 145, 145, 181, 181, 193, 316, 316, 333, 345, 348, 348, 413, 419, 419, 469, 469, 471, 472, 482, 495, 496, 496, 498, 537, 537, 541, 2191, 2191, 2194, 2205, 2208, 2243], "ζ = 1": [-48, 19, 19, 19, 25, 25, 44, 44, 48, 59, 76, 76, 130, 130, 132, 136, 143, 143, 145, 145, 195, 324, 324, 331, 333, 350, 350, 419, 419, 419, 466, 466, 471, 472, 481, 492, 496, 497, 497, 538, 538, 541, 2191, 2191, 2193, 2205, 2211, 2243]}, "(ζ, ζ, 0)": {"ζ = 0": [-49, -49, -49, 0, 0, 0, 25, 25, 28, 28, 28, 54, 131, 131, 131, 152, 152, 154, 190, 190, 190, 324, 324, 333, 333, 333, 350, 419, 419, 427, 471, 471, 471, 472, 472, 495, 495, 495, 502, 537, 537, 541, 2191, 2191, 2197, 2205, 2205, 2242], "ζ = 1/2": [16, 22, 24, 24, 34, 37, 37, 41, 44, 46, 75, 79, 90, 117, 130, 134, 136, 139, 180, 184, 190, 311, 312, 340, 347, 353, 354, 409, 418, 419, 468, 470, 470, 478, 481, 495, 496, 496, 497, 537, 538, 540, 2190, 2191, 2194, 2207, 2207, 2242], "ζ = 1": [-48, 19, 19, 19, 25, 25, 44, 44, 48, 59, 76, 76, 130, 130, 132, 136, 143, 143, 145, 145, 195, 324, 324, 331, 333, 350, 350, 419, 419, 419, 466, 466, 471, 472, 481, 492, 496, 497, 497, 538, 538, 541, 2191, 2191, 2193, 2205, 2211, 2243]}, "(ζ, ζ, ζ)": {"ζ = 0": [-49, -49, -49, 0, 0, 0, 25, 25, 28, 28, 28, 54, 131, 131, 131, 152, 152, 154, 190, 190, 190, 324, 324, 333, 333, 333, 350, 419, 419, 427, 471, 471, 471, 472, 472, 495, 495, 495, 502, 537, 537, 541, 2191, 2191, 2197, 2205, 2205, 2242], "ζ = 1/4*": [-16, -15, -15, 20, 20, 26, 26, 27, 35, 40, 40, 63, 117, 127, 127, 140, 140, 148, 189, 189, 194, 311, 311, 336, 348, 348, 351, 414, 414, 424, 470, 470, 472, 476, 476, 494, 496, 496, 500, 537, 537, 541, 2191, 2191, 2196, 2206, 2206, 2243], "ζ = 1/2": [22, 22, 25, 25, 33, 34, 42, 42, 64, 81, 86, 86, 90, 90, 90, 137, 137, 141, 187, 187, 196, 306, 306, 339, 355, 357, 357, 408, 408, 423, 469, 469, 472, 481, 481, 493, 496, 496, 498, 537, 537, 541, 2190, 2190, 2196, 2207, 2207, 2243]}}, "density_of_states": {"bin_width_cm-1": 200, "percent_of_modes": [42, 12, 31, 0, 0, 0, 0, 0, 0, 0, 6, 6], "percent_imaginary": 1.4}, "mean_frequency_cm-1": null, "zero_point_energy_meV_per_atom": null, "vibrational_entropy_J_per_K_mol_atoms": null, "isochoric_heat_capacity_J_per_K_mol_atoms": null}, "structure": {"cell": {"a": 10.719}, "sites": [["Cs", "8c", 0.25, 0.25, 0.25], ["Li", "4a", 0, 0, 0], ["Ir", "4b", 0.5, 0.5, 0.5], ["C", "24e", 0.3127, 0, 0], ["N", "24e", 0.2043, 0, 0]], "relaxed_in": "r²SCAN", "starting_structure": "a measured one from the Crystallography Open Database"}, "ground_state": {"method": "r²SCAN", "program": "our DFT code", "energy_above_hull_meV_per_atom": 14, "magnetic_order": "none"}, "notes_on_the_results": {"notes": ["There are imaginary modes at 3 of the 6 wavevectors that were calculated. The lowest calculated mode is 49i cm⁻¹ at Γ. It has 75% of its kinetic energy on N and 25% on C. N moves furthest. So the crystal would distort at 0 K, unless zero-point motion prevents it. Heat can make such a structure stable, which harmonic phonons can't show.", "The optical frequencies at Γ are without the shift of the longitudinal modes, which takes none above the highest.", "The sums over the modes don't count as values, since they need every mode to be real. With every imaginary mode, which is 1.4% of all, taken as a real one of the same size, the sums over the zone give a mean frequency of 505 cm⁻¹, a zero-point energy of 93.9 meV per atom, and at 298 K an entropy of 28.7 and a heat capacity of 18.3 J/(K·mol of atoms). The lowest gap in the spectrum runs from 196 to 306 cm⁻¹."]}, "run_times": {"this_property": ["Our DFT code, r²SCAN single point (16 atoms, 4×4×4 k-mesh): 11 s on 4 vCPUs (AMD EPYC).", "Our DFT code, r²SCAN single point, 36 runs: from 6 s (16 atoms, 4×4×4 k-mesh) to 30 s (64 atoms, 16 k-points) on 16 vCPUs (AMD EPYC), summing to 11 min.", "Our DFT code, r²SCAN DFPT permittivity and Born charges with their ground state (16 atoms, 3×3×3 k-mesh, further k-points of its own for the field's response): 21 s on 4 vCPUs (AMD EPYC).", "phonopy, phonon spectrum and thermal properties from given force constants (16 atoms): 5 s on 4 vCPUs (Intel Xeon).", "phonopy, phonon density of states from given force constants (16 atoms): 2 s on 4 vCPUs (Intel Xeon).", "phonopy, phonon dispersion from given force constants (16 atoms): 2 s on 4 vCPUs (Intel Xeon).", "Together these used 3.1 vCPU-hours."]}}